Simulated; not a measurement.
{"property": "capture of carriers at a defect's level", "host": "β-Si₃N₄", "formula": "Si3N4", "space_group": "P6_3/m", "defect": "Mg on a site of Si next to Ti on a site of Si", "symbol": "Mg_Si–Ti_Si", "level": "(-1/-2)", "series": ["Capture at the levels of Mg_Si–Ti_Si in β-Si₃N₄", "Capture at the (-1/-2) level of Mg_Si in β-Si₃N₄, alone and with a neighbouring defect", "Capture at the (-1/-2) level of Ti_Si in β-Si₃N₄, alone and with a neighbouring defect"], "method": "Every value is calculated by DFT, and not measured, in our plane-wave PAW DFT code. Each is under its method's name: the screened hybrid HSE06; DD-r²SCAN, which is r²SCAN with a share of 1/ε∞ = 0.248 of unscreened exact exchange; the middle-range hybrid HISS; or plain r²SCAN, whose gap is too narrow. The cell has 168 sites, on r²SCAN's lattice, with one mean-value k-point and smooth cutoffs centred on 480 eV (HSE06 and HISS) and 510 eV (DD-r²SCAN and r²SCAN). Each charge's start came from a search of many sites, shapes and spins in r²SCAN and HSE06, on an earlier build. HSE06 relaxed those starts. To find two states that a downhill path joins, one charge's structure is then given the other charge and relaxed. Each method relaxed both states at those spins, and followed each along the line through the minima, with closed shells kept unpolarised. Lower electronic states were searched for at both minima's structures, and not at the other points. The points take a looser SCF tolerance than the default, which moved a test's energy by under 0.2 meV. Where the carrier leaves its orbital on the defect, the difference of the two curves is extended as a straight line. Levels have Kumagai and Oba's correction (Phys. Rev. B 89, 195205), and count from that method's own band edges. The ions beyond the cell are added, as a second vibration that a point charge displaces, to the relaxation energies, Huang–Rhys factors, light, barriers and cross-sections. Cross-sections follow Alkauskas, Yan and Van de Walle (Phys. Rev. B 90, 075202), on each method's anharmonic curves. All take HSE06's electron–phonon coupling with the bands within 26 meV of the edge, uncorrected for the cell's charge, and a point charge's Sommerfeld factor at HSE06's harmonic mean mass. That analysis is by our own code. There is no spin–orbit coupling, dispersion term, vibrational entropy or narrowing of the gap by vibrations.", "lab_check": {"result": "This kind missed most of the marks that were set before it was compared with measurements. Only its levels passed. The figures are HSE06's, mostly for Si, Ge and GaN, and no gate oxide or silicon nitride was checked.", "levels": "Passed in HSE06 and DD-r²SCAN, and missed in the other two. 55 of 57 were found, and missed by 0.13 eV on average (10% of the gap), and by up to 0.67. DD-r²SCAN's missed by 0.13, HISS's by 0.18 and r²SCAN's by 0.28. Differences within a host missed by 0.14 eV, which is 90% of their mean size, though those over 0.2 eV had the right sign in 93% of pairs. The only three in oxides (Ga₂O₃ and ZnO) were all about 0.4 eV too shallow (34 to 71% of their depth). HSE06's gaps of GaN and AlN are 8% too narrow, and the other hybrids' 5 to 16% too wide. Oxides' gaps may be further off.", "relaxation_energies": "Missed. 20 were too large by 0.17 eV on average (53% of the measured mean), as an offset and not a factor, and the other hybrids' were larger still. In GaN about 0.07 eV of that comes from how the measured ones are defined. Changes within a host were good to 28%, and those over 0.1 eV had the right sign in 96% of pairs. Ten phonon energies were 37% too low, largely as they leave out the ions beyond the cell.", "light": "Missed. All 16 energies were too low, by 0.45 eV on average (17%; DD-r²SCAN's missed by 12% and HISS's by 11%) and by up to 1.3 in ZnO, though changes over 0.2 eV within a host all had the right sign. Ten widths in GaN were within 11% on average, but their order was unreliable.", "cross_sections": "Missed badly. 30 of 44 got a value. The 16 that release under three times their relaxation energy were off by a median factor of 10, and by up to 10⁵. The other 14 were off by a median factor of about 6,000, and by up to 10¹⁰ or more, nearly all too low, as were all 7 at attractive centres.", "barriers": "Missed. The cross-sections' own had a value for only 11, which missed by 0.02 eV on average, or as much as their size. Of the 16 classical barriers on the curves, 8 were under 0.1 eV, and the rest were 0.12 to 2.3 eV. So a high barrier or a small cross-section here doesn't show that the real capture is slow."}, "known_error": "A random sample, of 69 levels of 25 defects, was repeated in HSE06 in a cell about twice as large, at one k-point. In gaps over 2 eV the levels moved by 0.3% of the gap on average, the relaxation energies by 1.5% of their mean and the barriers by 5% of theirs. In narrower gaps those were 1.3%, 7% and 27%, the last mostly in a few cases. Cross-sections typically moved under twofold, but at worst by over 10⁵ (in Ge). By the later, fuller set of those repeats, about one in nine distances between the minima, and one in seven Huang–Rhys factors, moved by 10% or more. Searching 26 crossings in all coordinates changed their barriers by about 20% of their mean, and lowered 5 by over 0.1 eV. In a small cell, VASP's HSE06 repeated 172 sums of the two relaxation energies to 0.3% of their mean in the wider gaps, and to 0.5% in the narrower. In one more it ended in another electronic state, and was 55% higher. A barrier that rests on an extended curve is rough. Searching 61 defects again, with three times the random moves, found a lower state at 7 of their 183 stable charges (4%).", "definitions": "Q is the mass-weighted distance along the straight line from the higher charge's minimum (x = 0) to the lower's (x = 1). A charge's relaxation energy is its energy at the other's structure above its own minimum. Its phonon energy is from the cell's curvature along Q about that minimum, and its Huang–Rhys factor counts the phonons in its relaxation. A barrier on the curves is the least classical energy at which the two states meet, with the carrier at its band's edge. Tunnelling or a crossing off the line can make a real activation energy far lower, and a repulsive centre's field adds to it. Marcus's is (released − λ)²/4λ, for the mean relaxation energy λ, where the two are within twofold. A capture is inverted if it releases more than the final charge's relaxation energy. Light's energies are vertical ones, between the level and that band's edge. They're given where they lie in the gap and both charges keep the carrier on the defect, and don't show that it glows. A width is at half height, for a Gaussian. It takes one vibration along the line for all those in the cell, and so is narrower than they would give wherever soft and stiff ones both take part. A cross-section is for direct capture by many phonons alone, into one final structure, and is the coefficient over √(3kT/m), with the density-of-states mass. It leaves out capture through excited or hydrogen-like states, other vibrations, Auger capture and light, so a real one can be far larger. The carrier is taken to be in its band, though many oxides trap holes by themselves. A host's atom between the sites, with an empty site beside it, has sometimes just swung aside by about 1 Å, with its bonds whole. A small v is a vacancy.", "band_gap_eV": {"HSE06": 5.77, "DD-r²SCAN": 6.95, "HISS": 6.62, "r²SCAN": 4.99}, "level_above_valence_band_eV": {"HSE06": 1.32, "DD-r²SCAN": 1.91, "HISS": 1.8, "r²SCAN": 0.82}, "distance_between_the_minima_u½Å": {"HSE06": 1.06, "DD-r²SCAN": 1.09, "HISS": 1.11, "r²SCAN": 0.95}, "longest_move_of_an_atom_Å": {"HSE06": 0.1, "DD-r²SCAN": 0.1, "HISS": 0.1, "r²SCAN": 0.09}, "part_of_each_relaxation_energy_from_ions_beyond_the_cell_eV": 0.21, "states": [{"charge": -1, "net_spin_μB": 1, "structure_in_HSE06": "One Ti lies on a 4-fold site of Si, with 4 N at 1.77 to 1.91 Å. One Mg lies on a 4-fold site of Si, with 4 N at 1.93 to 2.02 Å. Those two atoms are 3.07 Å apart.", "relaxation_is_a_rough_one_from_an_extended_curve_in": "HSE06 and r²SCAN", "relaxation_energy_eV": {"HSE06": 0.77, "DD-r²SCAN": 0.89, "HISS": 0.95, "r²SCAN": 0.55}, "phonon_energy_meV": {"HSE06": 65, "DD-r²SCAN": 68, "HISS": 70, "r²SCAN": 58}, "Huang_Rhys_factor": {"HSE06": 10.0, "DD-r²SCAN": 12.0, "HISS": 12.0, "r²SCAN": 7.5}}, {"charge": -2, "net_spin_μB": 0, "structure_in_HSE06": "One Ti lies on a 4-fold site of Si, with 4 N at 1.76 to 1.92 Å. One Mg lies on a 4-fold site of Si, with 4 N at 1.94 to 1.96 Å. Those two atoms are 3.10 Å apart.", "relaxation_energy_eV": {"HSE06": 0.91, "DD-r²SCAN": 1.01, "HISS": 1.05, "r²SCAN": 0.76}, "phonon_energy_meV": {"HSE06": 75, "DD-r²SCAN": 78, "HISS": 80, "r²SCAN": 74}, "Huang_Rhys_factor": {"HSE06": 11.0, "DD-r²SCAN": 12.0, "HISS": 12.0, "r²SCAN": 9.1}}], "electron_capture": {"reaction": "Mg_Si–Ti_Si(-1) + e⁻ → Mg_Si–Ti_Si(-2)", "centre": "repulsive", "energy_released_eV": {"HSE06": 4.45, "DD-r²SCAN": 5.04, "HISS": 4.82, "r²SCAN": 4.17}, "barrier_on_the_curves_eV": {"HSE06": "over 2.5", "DD-r²SCAN": "over 2.5", "HISS": "over 2.5", "r²SCAN": "over 2.5"}, "Marcus's_barrier_eV": {"HSE06": "over 2.5", "DD-r²SCAN": "over 2.5", "HISS": "over 2.5", "r²SCAN": "over 2.5"}, "emitted_light_eV": {"HSE06": 3.54, "DD-r²SCAN": 4.03, "HISS": 3.77, "r²SCAN": 3.41}, "its_width_at_0_K_eV": {"HSE06": 0.67, "DD-r²SCAN": 0.7, "HISS": 0.71, "r²SCAN": 0.64}, "absorbed_light_that_frees_the_carrier_eV": {"DD-r²SCAN": 5.92, "HISS": 5.77}, "doubts_on_the_cross_section": "In HSE06 the capture releases over three times its relaxation energy, where one vibration gives far too little, and other routes usually take over.", "direct_multiphonon_cross_section_at_300_K_cm²": {"HSE06": "under 1e-24", "DD-r²SCAN": "under 1e-24", "HISS": "under 1e-24", "r²SCAN": "under 1e-24"}, "in_HSE06": {"coupling_eV_per_u½Å": 0.0048, "coupling_taken_at": "Mg_Si–Ti_Si(-1)", "Sommerfeld_factor_at_300_K": 0.0019}}, "hole_capture": {"reaction": "Mg_Si–Ti_Si(-2) + h⁺ → Mg_Si–Ti_Si(-1)", "centre": "attractive", "energy_released_eV": {"HSE06": 1.32, "DD-r²SCAN": 1.91, "HISS": 1.8, "r²SCAN": 0.82}, "barrier_rests_on_an_extended_curve_in": "HSE06, DD-r²SCAN, HISS and r²SCAN", "barrier_on_the_curves_eV": {"r²SCAN": 0.04}, "Marcus's_barrier_eV": {"HSE06": 0.07, "DD-r²SCAN": 0.25, "HISS": 0.16, "r²SCAN": 0.01}, "emitted_light_eV": {"DD-r²SCAN": 1.03, "HISS": 0.85}, "its_width_at_0_K_eV": {"DD-r²SCAN": 0.61, "HISS": 0.64}, "absorbed_light_that_frees_the_carrier_eV": {"HSE06": 2.23, "DD-r²SCAN": 2.92, "HISS": 2.86, "r²SCAN": 1.58}, "doubts_on_the_cross_section": "A value over 4.2e-14 cm² passes what s-wave scattering allows at 300 K, so it only shows that the capture is very fast.", "direct_multiphonon_cross_section_at_300_K_cm²": {"HSE06": 8.6e-14, "DD-r²SCAN": 3.1e-15, "HISS": 1.7e-14, "r²SCAN": 2.5e-13}, "its_range_among_the_hybrids_in_decades": 1.4, "in_HSE06": {"coupling_eV_per_u½Å": 0.067, "coupling_taken_at": "Mg_Si–Ti_Si(-1)", "Sommerfeld_factor_at_300_K": 41.0, "coefficient_at_300_K_cm³_per_s": 1e-06, "cross_section_cm²": {"150 K": 1.6e-13, "450 K": 6.7e-14}, "its_activation_energy_near_300_K_eV": -0.02}}, "agreement_between_methods": {"the_level_lies": {"in the gap's lower half": "HSE06, DD-r²SCAN, HISS and r²SCAN"}, "the_lower_barrier_on_the_curves_is": {"the hole's": "HSE06, DD-r²SCAN, HISS and r²SCAN"}, "the_electron's_capture_is": {"inverted": "HSE06, DD-r²SCAN, HISS and r²SCAN"}, "the_hole's_capture_is": {"inverted": "HSE06, DD-r²SCAN, HISS and r²SCAN"}, "range_of_λ_among_the_hybrids_as_percent_of_its_mean": 17}, "atoms_in_HSE06": {"orbital_that_takes_the_carrier": "By Löwdin's projections at x = 0.5 and one k-point, which can make like atoms differ, it has 61% on N7 (mostly p), 8% on N9 (mostly p) and 8% on N10 (mostly p), and 5% on the half of the atoms that is furthest from the defect.", "bonds_and_near_distances_that_change_most_Å_from_-1_to_-2": ["Si2–N7 1.739 → 1.643", "Si1–N7 1.736 → 1.643", "N7–Mg1 2.018 → 1.946", "Si1–N8 1.724 → 1.757", "Si2–N11 1.723 → 1.752", "Si2–N12 1.723 → 1.752"], "columns": "atom | place at x = 0, in Å from the defect's middle | move to x = 1, in Å | moments at x = 0 and 1, in μB | Bader charges likewise", "nearest_atoms": ["Ti1 | -0.11 1.34 -0.75 | 0.00 -0.02 0.00 | 0.00 0.00 | 2.12 2.12", "Mg1 | 0.11 -1.34 0.75 | 0.07 -0.04 0.00 | 0.01 0.00 | 1.70 1.70", "N1 | 0.15 -0.40 -0.95 | -0.01 -0.01 0.00 | 0.00 0.00 | -1.97 -1.95", "N2 | 1.67 1.97 -0.71 | 0.00 -0.01 0.00 | 0.00 0.00 | -2.17 -2.17", "N3 | -0.97 1.78 -2.38 | 0.00 0.00 0.00 | 0.00 0.00 | -2.19 -2.19", "N4 | -0.96 1.72 0.92 | 0.00 0.00 0.00 | 0.00 0.00 | -2.20 -2.20", "N5 | 0.18 -0.37 2.41 | -0.01 -0.01 0.00 | 0.00 0.00 | -2.38 -2.39", "N6 | -1.37 -2.58 0.73 | 0.00 0.02 0.00 | 0.00 0.00 | -2.38 -2.38", "N7 | 1.67 -2.62 0.73 | 0.01 -0.01 -0.01 | 0.63 0.00 | -1.78 -2.38", "N8 | 2.94 -0.10 0.73 | 0.00 -0.01 0.00 | 0.00 0.00 | -2.40 -2.40", "Si1 | 3.21 -1.81 0.73 | -0.07 -0.05 0.00 | 0.04 0.00 | 3.19 3.19", "Si2 | 1.34 -4.32 0.73 | 0.01 0.09 0.00 | 0.04 0.00 | 3.19 3.19", "N9 | 1.52 -2.50 3.57 | 0.00 0.00 0.10 | 0.07 0.00 | -2.34 -2.39", "N10 | 1.53 -2.51 -2.12 | 0.00 0.00 -0.10 | 0.07 0.00 | -2.35 -2.39", "N11 | 0.52 -4.75 2.19 | 0.00 0.01 0.00 | 0.01 0.00 | -2.39 -2.40", "N12 | 2.91 -5.03 0.74 | -0.01 -0.01 0.00 | 0.00 0.00 | -2.40 -2.40"]}, "curves_in_HSE06": {"columns": "x | Q in u½Å | the cell's energy in eV above its own minimum, of Mg_Si–Ti_Si(-1) | of Mg_Si–Ti_Si(-2). Brackets mark a point that the curve leaves out, as one charge's electrons are changing their state there or before it, and a dash one that wasn't obtained.", "points": ["-2.22 | -2.36 | 2.586 | 6.253", "-1.60 | -1.71 | 1.389 | 4.278", "-1.04 | -1.10 | 0.593 | 2.724", "-0.50 | -0.53 | 0.139 | 1.531", "0.00 | 0.00 | 0.000 | 0.708", "0.25 | 0.27 | 0.036 | 0.406", "0.50 | 0.53 | 0.141 | 0.184", "0.75 | 0.80 | 0.313 | 0.047", "1.00 | 1.06 | (0.533) | 0.000", "1.43 | 1.53 | (0.761) | 0.149", "1.87 | 1.99 | – | 0.614", "2.29 | 2.44 | – | 1.415", "2.72 | 2.90 | – | 2.618"]}, "host_crystal": {"primitive_cell_Å": ["0.0000 0.0000 -2.9061", "3.8027 -6.5865 0.0000", "-7.6055 0.0000 0.0000"], "supercell_matrix": [[0, 2, 1], [0, 1, -1], [-4, -1, 0]], "nearest_image_Å": 13.2, "means_over_directions_in_r²SCAN": {"optical_permittivity": 4.02, "static_permittivity": 7.75, "mean_longitudinal_optical_phonon_meV": 130}, "masses_of_one_band_and_valley_in_HSE06": {"electron": {"density_of_states": 0.71, "harmonic_mean": 0.47}, "hole": {"density_of_states": 1.0, "harmonic_mean": 0.96}}}, "run_times": ["HSE06 relaxation and search for lower electronic states in our DFT code, 3 runs (168 atoms): 17 to 21 s each on one H100.", "HSE06 in our DFT code: both charges' relaxations, the points of both curves, and the searches for lower electronic states (168 atoms): 139 s on one H100.", "HSE06 relaxation of the perfect supercell, and band edges in the primitive cell, in our DFT code (168 atoms): 27 s on one H200.", "HSE06 electron–phonon couplings with the band edges in our DFT code (168 atoms): 114 s on one H100.", "DD-r²SCAN in our DFT code: both charges' relaxations, the points of both curves, and the searches for lower electronic states (168 atoms): 160 s on one H100.", "DD-r²SCAN relaxation of the perfect supercell, and band edges in the primitive cell, in our DFT code (168 atoms): 17 s on one H200.", "HISS in our DFT code: both charges' relaxations, the points of both curves, and the searches for lower electronic states (168 atoms): 182 s on one H100.", "HISS relaxation of the perfect supercell, and band edges in the primitive cell, in our DFT code (168 atoms): 37 s on one H200.", "r²SCAN in our DFT code: both charges' relaxations, the points of both curves, and the searches for lower electronic states (168 atoms): 674 s on 32 vCPUs (AMD EPYC 9755).", "r²SCAN relaxation of the perfect supercell, and band edges in the primitive cell, in our DFT code (168 atoms): 12 s on 32 vCPUs (AMD EPYC)."]}